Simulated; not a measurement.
{"formula": "Au6Zn5Sn", "space_group": "P2/m", "property": "Bader charges", "method": {"name": "r²SCAN, with Bader's analysis of the density", "program": "our DFT code", "known_error": "In our tests on over 100 crystals, our DFT code's and VASP's mean charges of an element differed by 0.01 e in the median, and by about 0.3 e at most, in perchlorates, where our DFT code's match a calculation with all the electrons."}, "notes": ["Sites are numbered by element in the order of the structure's list, and are given only where an element's atoms differ by 0.05 e or more.", "A Bader charge is not an oxidation state: in a salt it's usually smaller, and in an alloy it also counts how the atoms share the space.", "Our own script averages the atoms' charges, and gives any maximum of the density on a bond between two like atoms of a non-metal or metalloid to those atoms.", "Electrons between the atoms, as in an electride, count as an atom's unless the density has a maximum there.", "The values leave out spin–orbit coupling."], "structure": {"cell": {"a": 4.497, "b": 6.644, "c": 6.814, "beta": 100.89}, "sites": [["Au", "2i", 0, 0.2301, 0], ["Au", "4o", 0.2965, 0.2376, 0.6482], ["Zn", "1d", 0.5, 0, 0], ["Zn", "2m", 0.1986, 0, 0.3243], ["Zn", "2n", 0.1874, 0.5, 0.3411], ["Sn", "1e", 0.5, 0.5, 0]], "relaxed_in": "r²SCAN", "starting_structure": "a calculated one from the Alexandria database"}, "values": {"mean_charges_e": {"Au": -0.61, "Zn": 0.61, "Sn": 0.61}, "charges_of_unlike_sites_e": {"Zn1": 0.58, "Zn2": 0.63, "Zn3": 0.6}, "mean_basin_volumes_Å3": {"Au": 20.5, "Zn": 11.8, "Sn": 18.1}}, "ground_state": {"method": "r²SCAN", "program": "our DFT code", "energy_above_hull_meV_per_atom": 81, "magnetic_order": "none"}, "run_times": {"this_property": ["Our DFT code, r²SCAN single point with Bader charges (12 atoms, 440 k-points): 15 s on 16 vCPUs (AMD EPYC)."]}}